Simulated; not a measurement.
{"formula": "HgZnS2", "space_group": "P-4m2", "property": "point defect", "of": {"defect": "Zn on Hg's site"}, "method": {"name": "HSE06 supercell at one k-point, with the atoms held where r²SCAN left them after a search in PBEsol, and corrected for its size", "program": "VASP 6.6.1, with our DFT code for the band gap and the permittivities, and pydefect 0.10.1 for the correction"}, "notes": ["Charges from +2 to −2 were calculated, in a supercell of 48 atoms whose images lie 10.6 Å apart. There, at one mean-value k-point, away from Γ, VASP relaxed 16 defect structures with PBEsol, and then, with r²SCAN, the best at each charge that the defect held. A relaxation stops, often at its first step in the second functional, once it is predicted to gain under 4 meV more in the first or 8 meV in the second, and that gain is counted. One that runs out of steps may have up to 50 meV left. The size correction (after Kumagai and Oba) uses a static permittivity of 11.9 to 17.4 by axis.", "An electron that might trap itself beside it wasn't sought. Only the nearest neighbours are listed, so longer bonds may be left out."], "caution": "The crystal's structure or ground state is in some doubt; see the notes after the results.", "values": {"host_band_gap_eV": 1.54, "stable_charges": [0], "transition_levels": []}, "structure": {"cell": {"a": 3.963, "c": 5.744}, "sites": [["Hg", "1a", 0, 0, 0], ["Zn", "1c", 0.5, 0.5, 0.5], ["S", "2g", 0, 0.5, 0.28]], "relaxed_in": "r²SCAN", "starting_structure": "a calculated one from the Open Quantum Materials Database"}, "ground_state": {"method": "r²SCAN", "program": "our DFT code", "energy_above_hull_meV_per_atom": 34, "magnetic_order": "none"}, "notes_on_the_results": {"notes": ["VASP then ran HSE06 on two of the defect's structures and on the perfect cell, with the atoms held. Those are the states that were stable in r²SCAN or might become so, and the hybrid hasn't tested any other charge. The valence-band top is the perfect cell's highest level, moved by r²SCAN's step from its k-point to the true top, and the gap of 1.5 eV is HSE06's by our DFT code. These values leave out spin–orbit coupling, which narrows the ground state's gap by 0.02 eV.", "The defect is neutral at every Fermi level, with no level found in the gap. No positive state was found to be stable in the gap (though the crossing (+2/0) lies only 0.15 eV inside the valence band). No negative state was found to be stable in the gap.", "Counting from the valence-band top, the study from r²SCAN's energies, in the same gap, has no level in the gap.", "At a charge of 0, it has 4 S at 2.37 Å, where Hg had 4 S at 2.55 Å.", "The remaining notes are on the crystal's structure and ground state.", "Learned potentials relaxed some other structures of this formula and put them higher, and DFT didn't calculate them, so one may still be lower.", "Without spin–orbit coupling, a narrow gap in r²SCAN of a compound of Sb, Te, Hg or Tl can be too wide as well as too narrow."], "on_the_method": {"known_error": "This sort of defect wasn't checked systematically, but donors' levels deeper than 0.1 eV were 0.3 eV from measured ones on average, and anion vacancies' 0.5 eV."}}, "run_times": {"this_property": ["Our DFT code, r²SCAN single point (4 atoms, 96 k-points): 6 s on 4 vCPUs (AMD EPYC).", "Our DFT code, HSE06 single point with band energies (4 atoms, 245 k-points, bands at 2 k-points): 23 s on 16 vCPUs (AMD EPYC).", "Our DFT code, r²SCAN single point with band energies (4 atoms, 216 k-points, bands at 4 k-points): 6 s on 4 vCPUs (AMD EPYC).", "Our DFT code, r²SCAN DFPT Γ-point phonons, permittivity and Born charges with their ground state (4 atoms, 256 k-points, 864-point k-mesh for the density and further k-points of its own for the field's response): 69 s on 4 vCPUs (AMD EPYC).", "pydefect, finite-size charge corrections, 14 runs: 2 to 3 s each on 4 vCPUs, summing to 29 s.", "Its runs, timed or not, include those on the perfect crystal, and the semilocal search for the defect's structures."]}}